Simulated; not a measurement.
{"conductor": "OsSi (CsCl type)", "space_group": "Pm-3m (221)", "shape": "a free-standing (110) film", "atoms_in_the_bare_cut's_repeat": "Os14Si14", "nominal_thickness_nm_at_r²SCAN's_lattice": 2.91, "series": ["The (110) films of OsSi (CsCl type)", "Conductors' bare films of about 3 nm in thickness"], "about": "The ballistic conductance counts the channels that are open along the current, with the atoms at rest. It's the most that this perfect periodic structure could pass, with ideal contacts, and isn't a resistivity: a real line conducts far less once it's longer than a mean free path, and roughness can scatter its surface's states most.", "method": "Plane-wave PAW DFT in VASP, in r²SCAN, PBEsol, RPBE and PBEsol+SOC, at 450 eV, with the datasets Si and Os, about 15 Å of vacuum and no dipole correction. The structure is r²SCAN's, and in PBEsol and RPBE it's scaled evenly to that method's own bulk volume, without being relaxed again. PBEsol+SOC adds spin–orbit coupling to PBEsol's converged potential, without further self-consistency. The self-consistent run, which gives the work function, has a Gaussian smearing of 0.06 eV, and k-points that span 60 Å or more. In its fixed potential we took the bands and their slopes at 497 k-points in r²SCAN, on a mesh that is 2 times as fine near the Fermi level. Our own script then continued each level linearly across its cell of that mesh, found the chemical potential at 300 K, and averaged the number of open channels over the electrons' energies. The bulk's values are calculated likewise, along the same direction. The nominal thickness is that of a layer that holds the conductor's atoms at the bulk's mean volume for an atom. The excess energy is at 0 K, over as much of the bulk crystal as its atoms make. 1 fΩ m² is 10⁻¹⁵ Ω m², and one quantum is 77.5 µS.", "structure_found_by": "It's a flat cut through the crystal. It keeps r²SCAN's bulk lattice along its plane, in the shortest repeat. PBEsol relaxed all its atoms, both as cut and from a shaken start with no symmetry. The shaken one ended no lower, to within 9 meV, so r²SCAN then relaxed the other. Longer repeats and other packings weren't searched, so it needn't be the lowest form, and a real film might reconstruct or break up. r²SCAN's relaxation has 0.1 eV of smearing, and k-points that span 40 Å or more. With those it also tried a start with parallel moments and one with mixed signs. No moment of 0.1 μB stayed that lowers the cell by 3 meV, so the final runs start with no spin.", "tests": "Our sums gave free electrons' exact conductance within 1% in one, two and three dimensions, but they can miscount at a node or a small gap, usually upwards, unless the mesh there is very fine. Several metals' bulk conductances are within about 1% of those that a second code, our DFT code, gave by another method, and CoSi's and CuAl2's within 3%. A finer mesh moved most tested bulks' by at most about 1%. In seven films, of Cu, Ru, Mo, NiAl, MoP, CoSi and NbAs, a cutoff of 600 eV, 5 Å more vacuum, denser k-points or a finer mesh for the bands moved r²SCAN's conductance by at most 1.1%, its excess energy by 0.4% and its work function by 0.03 eV (0.7%). ", "lab_check": "The conductance hasn't been checked against measurements. The work functions missed our check, on 24 clean faces of ten elements, in films of 1.5 nm or more, against Derry, Kern and Worth's recommended values (as arXiv:1902.07811 quotes them). On average r²SCAN's were 0.28 eV (5.9%) off, PBEsol's 0.20 eV (4.2%) and RPBE's 0.41 eV (8.7%), mostly too low, where our mark was 5%. Their changes between faces were 38 to 43% off, against a mark of 35%, though about 89% had the right sign.", "results": {"r²SCAN": {"ballistic_conductance_along": {"[001]": {"in_quanta_of_2e2_over_h_per_nm_of_width": 19.5, "per_area_of_the_cross_section_per_fOhm_m2": 0.519, "the_bulk's_per_fOhm_m2": 0.434, "over_the_bulk's": 1.2, "quanta_with_the_chemical_potential_shifted_by_eV": {"-0.2": 20.5, "-0.1": 19.7, "+0.1": 19.1, "+0.2": 19.0}, "conductivity_over_the_bulk's_if_all_states_had_one_lifetime": 0.861}, "[1-10]": {"in_quanta_of_2e2_over_h_per_nm_of_width": 14.6, "per_area_of_the_cross_section_per_fOhm_m2": 0.389, "the_bulk's_per_fOhm_m2": 0.457, "over_the_bulk's": 0.851, "quanta_with_the_chemical_potential_shifted_by_eV": {"-0.2": 17.3, "-0.1": 15.9, "+0.1": 13.7, "+0.2": 13.1}, "conductivity_over_the_bulk's_if_all_states_had_one_lifetime": 0.566}}, "density_of_states_at_the_chemical_potential_per_eV_and_atom_of_the_conductor": 0.231, "the_bulk's_density_of_states": 0.127, "work_function_eV": 5.08, "excess_energy_eV_per_atom": 0.101, "excess_energy_per_nominal_surface_J_m2": 1.86}, "PBEsol": {"lengths_scaled_by": 0.9995, "ballistic_conductance_along": {"[001]": {"in_quanta_of_2e2_over_h_per_nm_of_width": 20.6, "per_area_of_the_cross_section_per_fOhm_m2": 0.549, "the_bulk's_per_fOhm_m2": 0.445, "over_the_bulk's": 1.23, "quanta_with_the_chemical_potential_shifted_by_eV": {"-0.2": 23.0, "-0.1": 21.0, "+0.1": 20.0, "+0.2": 19.6}, "conductivity_over_the_bulk's_if_all_states_had_one_lifetime": 0.87}, "[1-10]": {"in_quanta_of_2e2_over_h_per_nm_of_width": 15.7, "per_area_of_the_cross_section_per_fOhm_m2": 0.419, "the_bulk's_per_fOhm_m2": 0.47, "over_the_bulk's": 0.89, "quanta_with_the_chemical_potential_shifted_by_eV": {"-0.2": 19.0, "-0.1": 17.7, "+0.1": 14.1, "+0.2": 13.9}, "conductivity_over_the_bulk's_if_all_states_had_one_lifetime": 0.574}}, "density_of_states_at_the_chemical_potential_per_eV_and_atom_of_the_conductor": 0.281, "the_bulk's_density_of_states": 0.135, "work_function_eV": 5.14, "excess_energy_eV_per_atom": 0.113, "excess_energy_per_nominal_surface_J_m2": 2.07}, "RPBE": {"lengths_scaled_by": 1.0104, "ballistic_conductance_along": {"[001]": {"in_quanta_of_2e2_over_h_per_nm_of_width": 20.6, "per_area_of_the_cross_section_per_fOhm_m2": 0.542, "the_bulk's_per_fOhm_m2": 0.456, "over_the_bulk's": 1.19, "quanta_with_the_chemical_potential_shifted_by_eV": {"-0.2": 23.1, "-0.1": 21.1, "+0.1": 20.3, "+0.2": 20.1}, "conductivity_over_the_bulk's_if_all_states_had_one_lifetime": 0.844}, "[1-10]": {"in_quanta_of_2e2_over_h_per_nm_of_width": 15.5, "per_area_of_the_cross_section_per_fOhm_m2": 0.41, "the_bulk's_per_fOhm_m2": 0.481, "over_the_bulk's": 0.853, "quanta_with_the_chemical_potential_shifted_by_eV": {"-0.2": 19.6, "-0.1": 17.7, "+0.1": 14.8, "+0.2": 14.8}, "conductivity_over_the_bulk's_if_all_states_had_one_lifetime": 0.565}}, "density_of_states_at_the_chemical_potential_per_eV_and_atom_of_the_conductor": 0.282, "the_bulk's_density_of_states": 0.145, "work_function_eV": 4.92, "excess_energy_eV_per_atom": 0.089, "excess_energy_per_nominal_surface_J_m2": 1.6}, "PBEsol+SOC": {"lengths_scaled_by": 0.9995, "ballistic_conductance_along": {"[001]": {"in_quanta_of_2e2_over_h_per_nm_of_width": 16.9, "per_area_of_the_cross_section_per_fOhm_m2": 0.449, "the_bulk's_per_fOhm_m2": 0.355, "over_the_bulk's": 1.27, "quanta_with_the_chemical_potential_shifted_by_eV": {"-0.2": 20.4, "-0.1": 19.6, "+0.1": 14.8, "+0.2": 15.5}, "conductivity_over_the_bulk's_if_all_states_had_one_lifetime": 0.815}, "[1-10]": {"in_quanta_of_2e2_over_h_per_nm_of_width": 11.1, "per_area_of_the_cross_section_per_fOhm_m2": 0.295, "the_bulk's_per_fOhm_m2": 0.342, "over_the_bulk's": 0.862, "quanta_with_the_chemical_potential_shifted_by_eV": {"-0.2": 15.9, "-0.1": 13.3, "+0.1": 10.3, "+0.2": 10.7}, "conductivity_over_the_bulk's_if_all_states_had_one_lifetime": 0.468}}, "density_of_states_at_the_chemical_potential_per_eV_and_atom_of_the_conductor": 0.275, "the_bulk's_density_of_states": 0.122}}, "agreement_on_the_conductance_per_area": {"[001]": {"range_across_methods_as_percent_of_their_mean": 19, "it_is": "above the bulk's in every method"}, "[1-10]": {"range_across_methods_as_percent_of_their_mean": 33, "it_is": "below the bulk's in every method"}}, "inside_the_film": {"about": "In r²SCAN. The shares of the conductance along [001] weigh each state by its projections on the atoms' spheres, which favour d orbitals.", "layers": 14, "spacings_of_the_top_layers_in_the_bulk_and_here_A": [[2.079, 2.067], [2.079, 2.078], [2.079, 2.078]], "percent_of_the_conductance_by_layer_from_the_top": [["OsSi", 16.0], ["OsSi", 7.1], ["OsSi", 6.4], ["OsSi", 5.1], ["OsSi", 4.9], ["OsSi", 5.2], ["OsSi", 5.2], ["OsSi", 5.2], ["OsSi", 5.2], ["OsSi", 4.9], ["OsSi", 5.1], ["OsSi", 6.4], ["OsSi", 7.1], ["OsSi", 16.0]], "surface_states": {"about": "States with over three quarters of their weight within 5 Å of the outermost atoms. We haven't tested which of them are topological.", "percent_of_the_conductance": 29, "percent_of_the_atoms_that_lie_there": 43}}, "structure_in_r²SCAN": {"repeat_A": [[2.9396, 0.0, 0.0], [0.0, 4.1573, 0.0]], "currents'_directions": {"[001]": [1.0, 0.0, 0.0], "[1-10]": [0.0, 1.0, 0.0]}, "atoms_A": [["Os", 2.94, 0.0, 7.574], ["Si", 1.47, 2.079, 7.426], ["Os", 2.94, 2.079, 9.613], ["Si", 1.47, 0.0, 9.521], ["Os", 2.94, 0.0, 11.658], ["Si", 1.47, 2.079, 11.63], ["Os", 2.94, 2.079, 13.738], ["Si", 1.47, 0.0, 13.708], ["Os", 2.94, 0.0, 15.811], ["Si", 1.47, 2.079, 15.792], ["Os", 2.94, 2.079, 17.885], ["Si", 1.47, 0.0, 17.875], ["Os", 2.94, 0.0, 19.962], ["Si", 1.47, 2.079, 19.959], ["Os", 2.94, 2.079, 22.038], ["Si", 1.47, 0.0, 22.041], ["Os", 2.94, 0.0, 24.115], ["Si", 1.47, 2.079, 24.125], ["Os", 2.94, 2.079, 26.189], ["Si", 1.47, 0.0, 26.208], ["Os", 2.94, 0.0, 28.262], ["Si", 1.47, 2.079, 28.292], ["Os", 2.94, 2.079, 30.342], ["Si", 1.47, 0.0, 30.37], ["Os", 2.94, 0.0, 32.387], ["Si", 1.47, 2.079, 32.479], ["Os", 2.94, 2.079, 34.426], ["Si", 1.47, 0.0, 34.574]]}, "run_times": ["r²SCAN relaxation of a bulk crystal, in VASP, 2 runs (2 atoms): 11 to 23 s each on 16 vCPUs (AMD EPYC, Intel Xeon).", "r²SCAN bands of a bulk crystal, in VASP (2 atoms): 184 s on 16 vCPUs (Intel Xeon).", "PBEsol relaxation of a bulk crystal, in VASP, 2 runs (2 atoms): 5 to 8 s each on 16 vCPUs (AMD EPYC).", "PBEsol bands of a bulk crystal, in VASP (2 atoms): 75 s on 16 vCPUs (AMD EPYC).", "RPBE relaxation of a bulk crystal, in VASP, 2 runs (2 atoms): 6 to 12 s each on 16 vCPUs (AMD EPYC).", "RPBE bands of a bulk crystal, in VASP (2 atoms): 102 s on 16 vCPUs (AMD EPYC).", "PBEsol bands with spin–orbit coupling of a bulk crystal, in VASP (2 atoms): 356 s on 16 vCPUs (AMD EPYC).", "PBEsol relaxation of a film, in VASP, 2 runs (28 atoms): 429 to 1,370 s each on 32 vCPUs (AMD EPYC, Intel Xeon).", "r²SCAN relaxation of a film, in VASP (28 atoms): 571 s on 32 vCPUs (AMD EPYC).", "r²SCAN single point of a film, in VASP, 2 runs (28 atoms): 1,198 to 1,296 s each on 32 vCPUs (Intel Xeon).", "r²SCAN bands of a film, in VASP (28 atoms): 5,591 s on 32 vCPUs (AMD EPYC).", "r²SCAN single point of a bulk crystal, in VASP (2 atoms): 52 s on 16 vCPUs (AMD EPYC).", "PBEsol bands of a film, in VASP (28 atoms): 3,032 s on 32 vCPUs (AMD EPYC).", "PBEsol single point of a bulk crystal, in VASP (2 atoms): 32 s on 16 vCPUs (Intel Xeon).", "RPBE bands of a film, in VASP (28 atoms): 4,749 s on 32 vCPUs (AMD EPYC).", "RPBE single point of a bulk crystal, in VASP (2 atoms): 55 s on 16 vCPUs (Intel Xeon).", "PBEsol bands with spin–orbit coupling of a film, in VASP (28 atoms): 4,665 s on 32 vCPUs (AMD EPYC)."]}